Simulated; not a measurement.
{"series": "recombinative desorption, as the site's atoms change (reaction: Cl* + H* → HCl(g); crystal: Si; face: (001)-2×1; cover of the other sites: none; site: the two atoms of one dimer)", "what_changes": "the site's atoms", "about": "These values are gathered from the members' own records, and the series may have further members that aren't given here. A pair of members is compared in the methods that have both. The methods disagree on it if two put it in opposite orders, each by more than any stated margin, and it's otherwise too close to tell if one is within that margin. Signs are counted likewise. A percentage is null where the mean size is within the margin. Agreement between methods doesn't show that they're right.", "quantities": [{"quantity": "the barrier from the lowest earlier minimum on the surface to the saddle, in eV", "methods_and_checks": ["Plane-wave PAW DFT on slabs in the DFT code, with no zero-point terms. A learned potential proposed the structures, r²SCAN+rVV10 converged them, and any other method is a single point on those. This sort of step missed our check against measurements. Against 6 measured barriers to the desorption of H₂ from Si, Ge and diamond, and of HCl and HBr from Ge, with zero-point terms added and the lowest of our mechanisms for each, r²SCAN+rVV10 was off by 0.33 eV on average (15% of their mean size), and too high in 4. On the same structures the error was 0.34 eV (15%) in HSE06-D3(BJ), 0.43 eV (19%) in rev-vdW-DF2, 0.49 eV (21%) in RPBE. Of 8 differences over 0.3 eV between those cases, r²SCAN+rVV10 had the right sign in 8, and was off by 0.63 eV (39%) on average. Most of the references rest on desorption peaks with an assumed prefactor, and are uncertain by about 15%. The largest misses, on diamond, are each for one mechanism. RPBE has no dispersion term, so can put a state that dispersion binds, as it does a large adsorbed molecule, far too high. The methods' agreement is therefore also counted without it."], "members": [{"member": "at the two atoms of one dimer (Ge–Cl and Ge–H)", "r²SCAN+rVV10": 1.66, "HSE06-D3(BJ)": 1.66, "rev-vdW-DF2": 1.43, "RPBE": 1.45}, {"member": "at the two atoms of one dimer (Si–Cl and C–H)", "r²SCAN+rVV10": 2.98, "HSE06-D3(BJ)": 3.01, "rev-vdW-DF2": 2.76, "RPBE": 2.76}, {"member": "at the two atoms of one dimer (Si–Cl and Ge–H)", "note": "The path rises with no saddle."}, {"member": "at the two atoms of one dimer (Si–Cl and Si–H)", "note": "The path rises with no saddle."}, {"member": "at the two atoms of one dimer (Si–Cl and Sn–H)", "r²SCAN+rVV10": 1.83, "HSE06-D3(BJ)": 1.87, "rev-vdW-DF2": 1.61, "RPBE": 1.65}], "agreement": {"margin": 0.03, "all methods but RPBE": {"on_each_member's_sign": {"agree": 3, "disagree": 0}, "on_each_pair's_order": {"agree": 3, "disagree": 0}}, "all methods": {"on_each_member's_sign": {"agree": 3, "disagree": 0}, "on_each_pair's_order": {"agree": 3, "disagree": 0}}, "HSE06-D3(BJ) against r²SCAN+rVV10": {"on_each_member's_sign": {"agree": 3, "disagree": 0}, "on_each_pair's_order": {"agree": 3, "disagree": 0}, "mean_difference": 0.0233, "mean_absolute_difference_as_percent_of_the_mean_size": 1.1, "mean_absolute_difference_in_changes_between_members_as_percent_of_their_mean_size": 3.0}, "rev-vdW-DF2 against r²SCAN+rVV10": {"on_each_member's_sign": {"agree": 3, "disagree": 0}, "on_each_pair's_order": {"agree": 3, "disagree": 0}, "mean_difference": -0.223, "mean_absolute_difference_as_percent_of_the_mean_size": 10.4, "mean_absolute_difference_in_changes_between_members_as_percent_of_their_mean_size": 0.8}, "RPBE against r²SCAN+rVV10": {"on_each_member's_sign": {"agree": 3, "disagree": 0}, "on_each_pair's_order": {"agree": 3, "disagree": 0}, "mean_difference": -0.203, "mean_absolute_difference_as_percent_of_the_mean_size": 9.4, "mean_absolute_difference_in_changes_between_members_as_percent_of_their_mean_size": 3.0}}}, {"quantity": "the largest rise on the whole way from the reactants to the products, any desorption included, in eV", "methods_and_checks": ["Plane-wave PAW DFT on slabs in the DFT code, with no zero-point terms. A learned potential proposed the structures, r²SCAN+rVV10 converged them, and any other method is a single point on those. This sort of step missed our check against measurements. Against 6 measured barriers to the desorption of H₂ from Si, Ge and diamond, and of HCl and HBr from Ge, with zero-point terms added and the lowest of our mechanisms for each, r²SCAN+rVV10 was off by 0.33 eV on average (15% of their mean size), and too high in 4. On the same structures the error was 0.34 eV (15%) in HSE06-D3(BJ), 0.43 eV (19%) in rev-vdW-DF2, 0.49 eV (21%) in RPBE. Of 8 differences over 0.3 eV between those cases, r²SCAN+rVV10 had the right sign in 8, and was off by 0.63 eV (39%) on average. Most of the references rest on desorption peaks with an assumed prefactor, and are uncertain by about 15%. The largest misses, on diamond, are each for one mechanism. RPBE has no dispersion term, so can put a state that dispersion binds, as it does a large adsorbed molecule, far too high. The methods' agreement is therefore also counted without it."], "members": [{"member": "at the two atoms of one dimer (Ge–Cl and Ge–H)", "r²SCAN+rVV10": 1.98, "HSE06-D3(BJ)": 1.93, "rev-vdW-DF2": 1.66, "RPBE": 1.45}, {"member": "at the two atoms of one dimer (Si–Cl and C–H)", "r²SCAN+rVV10": 3.15, "HSE06-D3(BJ)": 3.19, "rev-vdW-DF2": 2.9, "RPBE": 2.76}, {"member": "at the two atoms of one dimer (Si–Cl and Ge–H)", "note": "No saddle was found. Its own record lists a doubt.", "r²SCAN+rVV10": 2.49, "HSE06-D3(BJ)": 2.42, "rev-vdW-DF2": 2.16, "RPBE": 1.82}, {"member": "at the two atoms of one dimer (Si–Cl and Si–H)", "note": "No saddle was found.", "r²SCAN+rVV10": 2.92, "HSE06-D3(BJ)": 2.85, "rev-vdW-DF2": 2.66, "RPBE": 2.31}, {"member": "at the two atoms of one dimer (Si–Cl and Sn–H)", "r²SCAN+rVV10": 2.1, "HSE06-D3(BJ)": 2.04, "rev-vdW-DF2": 1.79, "RPBE": 1.65}], "agreement": {"margin": 0.03, "all methods but RPBE": {"on_each_member's_sign": {"agree": 5, "disagree": 0}, "on_each_pair's_order": {"agree": 10, "disagree": 0}}, "all methods": {"on_each_member's_sign": {"agree": 5, "disagree": 0}, "on_each_pair's_order": {"agree": 10, "disagree": 0}}, "HSE06-D3(BJ) against r²SCAN+rVV10": {"on_each_member's_sign": {"agree": 5, "disagree": 0}, "on_each_pair's_order": {"agree": 10, "disagree": 0}, "mean_difference": -0.042, "mean_absolute_difference_as_percent_of_the_mean_size": 2.3, "mean_absolute_difference_in_changes_between_members_as_percent_of_their_mean_size": 7.6}, "rev-vdW-DF2 against r²SCAN+rVV10": {"on_each_member's_sign": {"agree": 5, "disagree": 0}, "on_each_pair's_order": {"agree": 10, "disagree": 0}, "mean_difference": -0.294, "mean_absolute_difference_as_percent_of_the_mean_size": 11.6, "mean_absolute_difference_in_changes_between_members_as_percent_of_their_mean_size": 7.0}, "RPBE against r²SCAN+rVV10": {"on_each_member's_sign": {"agree": 5, "disagree": 0}, "on_each_pair's_order": {"agree": 10, "disagree": 0}, "mean_difference": -0.53, "mean_absolute_difference_as_percent_of_the_mean_size": 21.0, "mean_absolute_difference_in_changes_between_members_as_percent_of_their_mean_size": 22.8}}}, {"quantity": "the reaction energy, in eV", "methods_and_checks": ["Plane-wave PAW DFT on slabs in the DFT code, with no zero-point terms. A learned potential proposed the structures, r²SCAN+rVV10 converged them, and any other method is a single point on those. This sort of step missed our check against measurements. Against 6 measured barriers to the desorption of H₂ from Si, Ge and diamond, and of HCl and HBr from Ge, with zero-point terms added and the lowest of our mechanisms for each, r²SCAN+rVV10 was off by 0.33 eV on average (15% of their mean size), and too high in 4. On the same structures the error was 0.34 eV (15%) in HSE06-D3(BJ), 0.43 eV (19%) in rev-vdW-DF2, 0.49 eV (21%) in RPBE. Of 8 differences over 0.3 eV between those cases, r²SCAN+rVV10 had the right sign in 8, and was off by 0.63 eV (39%) on average. Most of the references rest on desorption peaks with an assumed prefactor, and are uncertain by about 15%. The largest misses, on diamond, are each for one mechanism. RPBE has no dispersion term, so can put a state that dispersion binds, as it does a large adsorbed molecule, far too high. The methods' agreement is therefore also counted without it."], "members": [{"member": "at the two atoms of one dimer (Ge–Cl and Ge–H)", "r²SCAN+rVV10": 1.98, "HSE06-D3(BJ)": 1.93, "rev-vdW-DF2": 1.66, "RPBE": 1.32}, {"member": "at the two atoms of one dimer (Si–Cl and C–H)", "r²SCAN+rVV10": 3.15, "HSE06-D3(BJ)": 3.19, "rev-vdW-DF2": 2.9, "RPBE": 2.59}, {"member": "at the two atoms of one dimer (Si–Cl and Ge–H)", "note": "Its own record lists a doubt.", "r²SCAN+rVV10": 2.49, "HSE06-D3(BJ)": 2.42, "rev-vdW-DF2": 2.16, "RPBE": 1.82}, {"member": "at the two atoms of one dimer (Si–Cl and Si–H)", "r²SCAN+rVV10": 2.92, "HSE06-D3(BJ)": 2.85, "rev-vdW-DF2": 2.66, "RPBE": 2.31}, {"member": "at the two atoms of one dimer (Si–Cl and Sn–H)", "r²SCAN+rVV10": 2.1, "HSE06-D3(BJ)": 2.04, "rev-vdW-DF2": 1.79, "RPBE": 1.44}], "agreement": {"margin": 0.03, "all methods but RPBE": {"on_each_member's_sign": {"agree": 5, "disagree": 0}, "on_each_pair's_order": {"agree": 10, "disagree": 0}}, "all methods": {"on_each_member's_sign": {"agree": 5, "disagree": 0}, "on_each_pair's_order": {"agree": 10, "disagree": 0}}, "HSE06-D3(BJ) against r²SCAN+rVV10": {"on_each_member's_sign": {"agree": 5, "disagree": 0}, "on_each_pair's_order": {"agree": 10, "disagree": 0}, "mean_difference": -0.042, "mean_absolute_difference_as_percent_of_the_mean_size": 2.3, "mean_absolute_difference_in_changes_between_members_as_percent_of_their_mean_size": 7.6}, "rev-vdW-DF2 against r²SCAN+rVV10": {"on_each_member's_sign": {"agree": 5, "disagree": 0}, "on_each_pair's_order": {"agree": 10, "disagree": 0}, "mean_difference": -0.294, "mean_absolute_difference_as_percent_of_the_mean_size": 11.6, "mean_absolute_difference_in_changes_between_members_as_percent_of_their_mean_size": 7.0}, "RPBE against r²SCAN+rVV10": {"on_each_member's_sign": {"agree": 5, "disagree": 0}, "on_each_pair's_order": {"agree": 10, "disagree": 0}, "mean_difference": -0.632, "mean_absolute_difference_as_percent_of_the_mean_size": 25.0, "mean_absolute_difference_in_changes_between_members_as_percent_of_their_mean_size": 8.5}}}]}